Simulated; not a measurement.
{"film": "organosilicate glass (SiCOH) with one methyl group to each Si", "gas": "H₂O", "method": "Plane-wave PAW DFT in VASP 6.6.1, at Γ, in fixed periodic cells with one neutral molecule or atom of the gas. The learned potential PET-MAD-S 1.6, with D3, proposed the sites and paths, and chose the optimiser's steps. Any structure here was then relaxed on r²SCAN+rVV10's own forces, with a cutoff of 400 eV and VASP's standard PAW datasets for most non-metals. Those settings also gave the vibrations, and leave multiple bonds such as N₂'s about 1% too long. Energies are single points at those structures, with more accurate datasets and a cutoff of 600 eV, in r²SCAN+rVV10, rev-vdW-DF2, PBE0-D3(BJ) and r²SCAN. The last lacks long-range dispersion, and any of them may prefer another site or path than the first's. Spin is assumed to be absent. Energies have no zero-point or thermal term, unless they say so.", "cells": "The film is modelled by 5 periodic cells, with no surface, which were chosen from 12 for a low energy and a wide gap. Each was built from chosen groups, with no dangling bond, by Wooten, Winer and Weaire's bond switching on our own rough springs, at a chosen 1.3 g/cm³, so its chemistry is assumed, and a deposited film has more defects. The learned potential PET-MAD-S 1.6 then relaxed each, with or without a brief anneal, and kept whichever of 70 or more local disturbances lowered it, and r²SCAN+rVV10 relaxed it to zero stress. This case tried 5 of them, with their atoms relaxed again in VASP.", "check_against_measurements": "This case has no verdict of its own. r²SCAN+rVV10's medians, with zero-point energy, were compared with measurements by marks that were set beforehand. Plain, melt-quenched amorphous SiO₂ passes, against silica glass. For He, Ne, H₂, O₂, Ar and N₂ the barriers to diffusion are off by 0.11 eV (14%) on average, and the permeabilities, at 200 to 1,000 °C, by a factor of 5. With Kr too, the permeabilities' activation energies are off by 0.16 eV (19%). Ar's barriers are too high, and O₂'s and N₂'s too low. SiO₂ of ordinary density that was built by bond switching is too open: its permeabilities are about 30 times too high, and their activation energies just miss their mark of 25%. A looser set of four barriers to diffusion, whose real films may differ from these cells, is off by 44%, and misses its mark of 35%. He's in amorphous ZrSiO₄ is within 1%, and water's is too low by under 10% in SiO₂ and by about a quarter in porous SiCOH, but H₂'s in hydrogenated carbon is six times too high. Against membranes that probably have pores or defects, with no mark, the activation energies of He and H₂ in SiC:H are six to eight times too high, and in the most methylated SiCOH, He's is about 20% too high and CO₂'s a third of the measured one. So a deposited film may pass a gas far more easily than these cells do.", "known_errors": "These are of the barrier to permeation in r²SCAN+rVV10, with percentages of the values' mean size. A case's cells scatter by 0.42 eV (37%) on average, as a standard deviation, so a median of five is itself rough. In cells of 22 films, nearly all of light elements, eight k-points or single points in a second code (our DFT code) each moved it by under 0.01 eV (under 1%) on average. Relaxing at the final settings moved it by 0.02 eV (1%), mostly through one cell that fell by a fifth. In the learned potential, eight copies of the cell with one molecule lowered it by 0.04 eV (3%) on average, and by up to 0.12 eV, in the 20 that converged. A harder search from another seed gave the same value, to 0.03 eV, in 24 of 28 cells, a lower one in two, a higher one in one, and no path in one. ", "film_alone": {"atoms_in_a_cell": {"Si": 22, "C": 22, "O": 33, "H": 66}, "density_g_per_cm3": 1.49, "median_gap_at_Γ_eV": {"r²SCAN+rVV10": 5.89, "rev-vdW-DF2": 5.12, "PBE0-D3(BJ)": 7.6, "r²SCAN": 6.04}}, "definitions": "A cell's path is the lowest that was found on which the gas can go on without end, in any one direction, through the periodic film. A window is a narrow place between two voids, and a top is a maximum of the energy along a path. The barrier to permeation is the highest top's energy minus the free gas's, and is negative where the whole path lies below that. The barrier to diffusion is that top's energy minus the cell's lowest site's, for a gas that has come to equilibrium among the sites. The gas has to stay whole, with no new covalent bond, though it may bind to a metal's ion, and H₂O, NH₃, HF and H₂ to any cation. Nothing here includes pinholes, cracks, grain boundaries, pores wider than a cell or transport after a reaction, any of which can carry far more in a real film. The potential searched the windows, dropping any hop in which the gas reacts, and it alone shows that a path joins up. DFT converged those of its tops that could be the highest, and their rivals, and then relaxed to both sides of the highest. A ring is a loop of the film's bonds at that top. The gas is followed in straight lines from the top to the minima on both sides, and may cross the smallest ring well before or after the top, which counts only if that ring is still whole. A larger ring is also named if one was found around the gas at the top. A top's lowest vibration is taken for the one along the path, and is left out. The gas's vibrations are harmonic, with the film held. One whose force constant is negative or under 0.05 eV/Å² is listed as soft, and is raised to that wherever it's used. The film's strain energy is that of its atoms as they stand, with the gas taken away, minus the relaxed film's. Two of the film's atoms count as bonded up to 0.33 Å beyond their covalent radii's sum, but not a metal to a metal, Si or Ge, nor two cations that only share an edge. A bond is listed as broken or made only if their distance also changes by more than 0.5 Å.", "cells_with_a_value": 5, "doubts": ["Some of these results are doubtful; see the notes after them."], "median_barrier_to_permeation_eV": {"r²SCAN+rVV10": -0.14, "rev-vdW-DF2": -0.03, "PBE0-D3(BJ)": -0.08, "r²SCAN": 0.01}, "methods_with_dispersion_agree_on_that": {"on_the_sign": true, "spread_eV": 0.11, "as_a_percent_of_r²SCAN+rVV10's": 79}, "median_barrier_to_diffusion_eV": {"r²SCAN+rVV10": 0.42, "rev-vdW-DF2": 0.48, "PBE0-D3(BJ)": 0.43, "r²SCAN": 0.42}, "r²SCAN+rVV10's_medians_with_the_gas's_zero-point_energy_eV": {"permeation": -0.07, "diffusion": 0.42}, "rough_permeability": {"about": "By transition-state theory at each cell's highest top alone: (kT/h) × (q_top/q_gas) × exp(−E/kT) × L²/(3V) ÷ RT. E is the barrier to permeation with no zero-point energy, L the path's repeat and V the cell's volume. q_top is the partition function of the gas's vibrations there, less the lowest, and q_gas the free ideal gas's in a unit volume, both from the bottoms of their wells. Every method takes r²SCAN+rVV10's vibrations. For a dilute gas, the flux through a film is this times the difference in pressure, divided by the thickness. It leaves out other paths and tops, tunnelling, the film's own motion and any change in the film on heating. It's therefore uncertain by a power of ten at best, and by many where the barrier is high, the film is cold or the cells differ. At 25 °C the median cell's lowest site would be half full at about 1e4 Pa, above which the gas isn't dilute and this may not hold.", "median_log10_of_mol_per_m_s_Pa": {"25 °C": {"r²SCAN+rVV10": -13.4, "rev-vdW-DF2": -15.3, "PBE0-D3(BJ)": -14.4, "r²SCAN": -16.1}, "200 °C": {"r²SCAN+rVV10": -13.9, "rev-vdW-DF2": -15.0, "PBE0-D3(BJ)": -14.5, "r²SCAN": -15.7}, "400 °C": {"r²SCAN+rVV10": -14.1, "rev-vdW-DF2": -14.8, "PBE0-D3(BJ)": -14.5, "r²SCAN": -15.4}}, "r²SCAN+rVV10's_in_each_cell": {"25 °C": [-14.0, -16.6, -13.4, -13.4, -11.6], "200 °C": [-14.4, -16.1, -13.9, -13.9, -12.7], "400 °C": [-14.5, -15.7, -14.0, -14.1, -13.1]}}, "by_cell": {"cell 1": {"search": "The potential tried 72 windows and relaxed 88 hops among 88 sites, in 47,251 force calls. The path repeats after 16.6 Å. DFT was run at 4 of its 10 tops, and at 12 of rival paths.", "highest_top": {"energy_above_the_free_gas_eV": {"r²SCAN+rVV10": -0.14, "rev-vdW-DF2": -0.03, "PBE0-D3(BJ)": -0.07, "r²SCAN": 0.03}, "r²SCAN+rVV10": {"zero-point_energy_above_the_free_gas's_eV": 0.1, "gas's_wavenumbers_per_cm": [170, 210, 360, 470, 590, 1610, 3670, 3780], "gas's_bonds_Å": [0.968, 0.971], "nearest_contacts_Å": "H···O 1.87, H···O 1.99, H···H 2.33, O···H 2.47, O···H 2.59, H···H 2.59", "gas's_Bader_charge": -0.03, "from_its_centre_to_the_untouched_film's_nearest_atom_Å": 1.71, "film's_largest_move_Å": "H 1.02", "film's_strain_energy_eV": 0.26, "film's_bonds_changed": "none", "gas's_atoms_from_its_centre_Å": "O -0.01 -0.06 -0.02; H -0.71 0.56 0.24; H 0.83 0.43 0.03", "film's_atoms_within_4_Å_of_that_centre": "H -0.37 -2.45 -0.49; H 0.14 -0.06 2.61; H 0.06 2.53 -0.74; H -0.90 -1.58 -1.91; O -2.15 1.52 0.96; O 2.74 0.86 -0.28; C -0.36 -2.47 -1.58; H 2.20 -1.68 1.25; H -1.37 -0.97 2.55; C -0.89 -0.09 2.98; O 2.28 -1.21 -1.82; H 0.81 2.95 0.81; C 0.91 3.04 -0.28; Si 3.27 -0.63 -0.68; Si -1.83 1.44 2.57; H -3.02 -1.71 0.18; Si 2.49 2.34 -0.92; Si 1.35 -2.47 -2.25; H -2.01 2.09 -2.15; H 0.55 -3.43 1.31; C 3.21 -1.70 0.82; Si -3.27 2.19 -0.04; H -0.89 -3.36 -1.93"}}, "barrier_to_diffusion_eV": {"r²SCAN+rVV10": 0.42, "rev-vdW-DF2": 0.48, "PBE0-D3(BJ)": 0.43, "r²SCAN": 0.42}, "the_step_across_that_top_in_r²SCAN+rVV10": {"gas's_move_Å": 4.9, "film's_largest_move_Å": 2.0, "smallest_ring_found_that_the_gas_passes_through": "our search found none, but can miss a large one", "top_above_the_minima_on_its_two_sides,_at_the_relaxations'_settings_eV": [0.39, 0.13]}}, "cell 2": {"search": "The potential tried 74 windows and relaxed 64 hops among 100 sites, in 44,539 force calls. The path repeats after 11.8 Å. DFT was run at 3 of its 6 tops, and at 2 of rival paths.", "highest_top": {"energy_above_the_free_gas_eV": {"r²SCAN+rVV10": 0.01, "rev-vdW-DF2": 0.15, "PBE0-D3(BJ)": 0.13, "r²SCAN": 0.21}, "r²SCAN+rVV10": {"it_is": "a converged saddle", "zero-point_energy_above_the_free_gas's_eV": 0.08, "gas's_wavenumbers_per_cm": [170, 180, 330, 390, 480, 1620, 3690, 3830], "gas's_bonds_Å": [0.967, 0.971], "nearest_contacts_Å": "H···O 2.10, O···H 2.17, H···H 2.20, H···H 2.22, H···H 2.40, O···H 2.47", "gas's_Bader_charge": 0.0, "from_its_centre_to_the_untouched_film's_nearest_atom_Å": 1.41, "film's_largest_move_Å": "H 1.38", "film's_strain_energy_eV": 0.38, "film's_bonds_changed": "none", "gas's_atoms_from_its_centre_Å": "O 0.03 -0.04 -0.04; H 0.41 0.75 0.37; H -0.89 -0.09 0.28", "film's_atoms_within_4_Å_of_that_centre": "H 1.25 0.42 -1.77; H 0.28 -2.24 1.06; H -1.52 1.88 1.04; H 2.09 -1.53 0.45; H -0.67 2.52 -0.40; H -0.36 0.34 2.61; H -0.68 -2.73 -0.33; C -0.59 -2.82 0.76; O -2.63 -0.81 1.20; C -1.08 2.77 0.59; H 0.93 -0.84 2.91; C 2.20 0.67 -2.26; H -2.32 1.48 -1.80; C 0.15 -0.24 3.39; H 2.67 1.50 -1.72; Si -2.09 -2.31 1.66; H 0.36 -2.23 -2.76; C 2.80 -2.23 0.00; H 2.42 -2.44 -1.01; H 2.86 -0.20 -2.15; O 1.48 2.70 1.87; H 3.27 0.42 1.72; Si 0.13 3.61 1.67; H -1.90 3.47 0.43"}}, "barrier_to_diffusion_eV": {"r²SCAN+rVV10": 0.49, "rev-vdW-DF2": 0.55, "PBE0-D3(BJ)": 0.54, "r²SCAN": 0.52}, "the_step_across_that_top_in_r²SCAN+rVV10": {"gas's_move_Å": 4.3, "film's_largest_move_Å": 1.8, "smallest_ring_found_that_the_gas_passes_through": "our search found none, but can miss a large one", "top_above_the_minima_on_its_two_sides,_at_the_relaxations'_settings_eV": [0.03, 0.42]}}, "cell 3": {"search": "The potential tried 77 windows and relaxed 100 hops among 116 sites, in 49,545 force calls. The path repeats after 11.9 Å. DFT was run at 6 of its 8 tops, and at 10 of rival paths.", "highest_top": {"energy_above_the_free_gas_eV": {"r²SCAN+rVV10": -0.14, "rev-vdW-DF2": -0.03, "PBE0-D3(BJ)": -0.08, "r²SCAN": 0.01}, "r²SCAN+rVV10": {"zero-point_energy_above_the_free_gas's_eV": 0.07, "gas's_wavenumbers_per_cm": [120, 150, 250, 300, 380, 1630, 3720, 3850], "gas's_bonds_Å": [0.966, 0.971], "nearest_contacts_Å": "H···H 2.07, H···H 2.14, H···H 2.16, H···O 2.21, O···H 2.35, H···C 2.47", "gas's_Bader_charge": -0.02, "from_its_centre_to_the_untouched_film's_nearest_atom_Å": 1.65, "film's_largest_move_Å": "H 1.27", "film's_strain_energy_eV": 0.22, "film's_bonds_changed": "none", "gas's_atoms_from_its_centre_Å": "O -0.03 0.02 -0.06; H 0.04 0.57 0.73; H 0.42 -0.81 0.19", "film's_atoms_within_4_Å_of_that_centre": "H -2.05 1.20 -0.24; H -0.82 -2.10 -1.03; H 1.87 1.67 0.78; H -1.98 -1.24 1.48; H 1.24 1.06 2.34; C 2.14 1.33 1.78; H -0.61 -1.47 -2.65; O 0.67 -2.83 1.06; C -1.30 -2.01 -2.00; H -2.20 -1.39 -1.87; C -2.53 2.10 0.16; H -1.74 2.78 0.48; O 2.85 -1.41 0.99; H -1.48 1.05 -2.88; C -1.68 -1.87 2.32; H -1.08 -1.26 3.01; Si 3.37 -0.05 1.71; Si -0.73 -3.33 1.75; Si 2.28 -2.93 1.27"}}, "barrier_to_diffusion_eV": {"r²SCAN+rVV10": 0.44, "rev-vdW-DF2": 0.5, "PBE0-D3(BJ)": 0.43, "r²SCAN": 0.42}, "the_step_across_that_top_in_r²SCAN+rVV10": {"gas's_move_Å": 2.7, "film's_largest_move_Å": 1.1, "smallest_ring_found_that_the_gas_passes_through": "our search found none, but can miss a large one", "top_above_the_minima_on_its_two_sides,_at_the_relaxations'_settings_eV": [0.12, 0.04]}}, "cell 4": {"search": "The potential tried 73 windows and relaxed 55 hops among 95 sites, in 33,486 force calls. The path repeats after 12.4 Å. DFT was run at 5 of its 9 tops, and at 5 of rival paths.", "highest_top": {"energy_above_the_free_gas_eV": {"r²SCAN+rVV10": -0.16, "rev-vdW-DF2": -0.07, "PBE0-D3(BJ)": -0.11, "r²SCAN": 0.0}, "r²SCAN+rVV10": {"zero-point_energy_above_the_free_gas's_eV": 0.08, "gas's_wavenumbers_per_cm": [130, 190, 260, 310, 610, 1620, 3630, 3820], "gas's_bonds_Å": [0.967, 0.975], "nearest_contacts_Å": "H···O 1.94, O···H 2.20, H···H 2.21, H···H 2.54, O···H 2.65, H···H 2.68", "gas's_Bader_charge": -0.02, "from_its_centre_to_the_untouched_film's_nearest_atom_Å": 1.62, "film's_largest_move_Å": "H 0.80", "film's_strain_energy_eV": 0.18, "film's_bonds_changed": "none", "gas's_atoms_from_its_centre_Å": "O -0.06 -0.01 -0.02; H 0.78 -0.44 -0.25; H 0.18 0.67 0.63", "film's_atoms_within_4_Å_of_that_centre": "H 0.61 1.59 -1.38; H -0.14 -1.12 -2.14; H -0.65 -1.15 2.19; H -1.99 0.62 -1.72; O 0.77 1.66 2.19; H 1.07 -1.54 2.17; C 0.27 -1.14 2.79; C 1.23 2.17 -2.06; H -1.55 2.33 -1.81; C 0.33 -1.92 -2.73; H 1.31 -2.15 -2.30; C -2.38 1.62 -1.93; Si 0.69 0.55 3.39; H 0.89 1.96 -3.08; H -3.12 1.86 -1.16; H 1.07 3.23 -1.85; H -0.30 -2.82 -2.65; O 3.22 0.16 -2.26; Si 3.00 1.74 -1.91"}}, "barrier_to_diffusion_eV": {"r²SCAN+rVV10": 0.41, "rev-vdW-DF2": 0.42, "PBE0-D3(BJ)": 0.39, "r²SCAN": 0.41}, "the_step_across_that_top_in_r²SCAN+rVV10": {"gas's_move_Å": 4.5, "film's_largest_move_Å": 0.8, "smallest_ring_found_that_the_gas_passes_through": "our search found none, but can miss a large one", "top_above_the_minima_on_its_two_sides,_at_the_relaxations'_settings_eV": [0.43, 0.02]}}, "cell 5": {"search": "The potential tried 71 windows and relaxed 88 hops among 114 sites, in 51,564 force calls. The path repeats after 11.8 Å. DFT was run at 5 of its 16 tops, and at 11 of rival paths.", "highest_top": {"energy_above_the_free_gas_eV": {"r²SCAN+rVV10": -0.24, "rev-vdW-DF2": -0.12, "PBE0-D3(BJ)": -0.17, "r²SCAN": -0.08}, "r²SCAN+rVV10": {"zero-point_energy_above_the_free_gas's_eV": 0.06, "gas's_wavenumbers_per_cm": [120, 160, 220, 250, 350, 1610, 3740, 3840], "gas's_bonds_Å": [0.967, 0.969], "nearest_contacts_Å": "H···H 1.97, H···H 2.08, H···H 2.17, H···H 2.36, H···H 2.37, H···C 2.42", "gas's_Bader_charge": -0.02, "from_its_centre_to_the_untouched_film's_nearest_atom_Å": 1.9, "film's_largest_move_Å": "H 0.79", "film's_strain_energy_eV": 0.11, "film's_bonds_changed": "none", "gas's_atoms_from_its_centre_Å": "O 0.04 0.04 -0.03; H -0.37 -0.75 -0.42; H -0.27 0.06 0.88", "film's_atoms_within_4_Å_of_that_centre": "H 0.40 0.17 -2.23; H -1.52 -1.91 0.68; H 0.62 2.39 -0.98; H 1.81 1.71 0.98; H 1.98 0.26 1.97; H 1.80 -2.08 0.58; H -1.80 -0.06 2.29; H -2.50 -1.70 -0.80; C 2.52 1.11 1.54; H -0.50 -1.05 3.02; H -0.44 0.72 3.15; C 0.07 0.36 -3.26; C -2.31 -2.35 0.06; H -1.94 2.55 0.86; C -1.11 -0.15 3.14; O 0.41 -2.86 -1.96; O 3.42 -0.26 -0.84; C 0.42 3.43 -1.23; H 0.02 1.45 -3.37; C 2.20 -3.04 0.25; H -1.94 -3.31 -0.31; Si 3.91 0.50 0.50"}}, "barrier_to_diffusion_eV": {"r²SCAN+rVV10": 0.34, "rev-vdW-DF2": 0.39, "PBE0-D3(BJ)": 0.38, "r²SCAN": 0.34}, "the_step_across_that_top_in_r²SCAN+rVV10": {"gas's_move_Å": 1.6, "film's_largest_move_Å": 0.4, "smallest_ring_found_that_the_gas_passes_through": "our search found none, but can miss a large one", "top_above_the_minima_on_its_two_sides,_at_the_relaxations'_settings_eV": [0.04, 0.03]}}}, "notes_on_the_results": {"doubts": ["The search in cell 1 stopped at its limit, so a lower path is more likely to have been missed there.", "The search in cell 3 stopped at its limit, so a lower path is more likely to have been missed there.", "The search in cell 5 stopped at its limit, so a lower path is more likely to have been missed there."]}, "run_times": ["r²SCAN+rVV10 relaxation and vibrations of the free gas, in VASP (3 atoms): 507 s on 16 vCPUs (Intel Xeon).", "single points in r²SCAN+rVV10, then rev-vdW-DF2, then r²SCAN, then PBE0-D3(BJ), in VASP, 16 runs (3 to 146 atoms): 158 to 1,480 s each on 16 vCPUs (AMD EPYC, Intel Xeon).", "r²SCAN+rVV10 relaxation of the film alone, in VASP, 10 runs (143 atoms): 229 to 1,038 s each on 16 vCPUs (AMD EPYC, Intel Xeon).", "the search for sites and paths with the learned potential PET-MAD-S 1.6, 5 runs (146 atoms): 5,695 to 10,695 s each on 16 vCPUs (AMD EPYC).", "r²SCAN+rVV10 relaxation of the gas at a site, in VASP, 20 runs (146 atoms): 154 to 683 s each on 16 vCPUs (AMD EPYC, Intel Xeon).", "r²SCAN+rVV10 search for the saddle at a top, in VASP, 63 runs (146 atoms): 370 to 2,617 s each on 16 vCPUs (AMD EPYC, Intel Xeon).", "r²SCAN+rVV10 relaxations from both sides of the highest top, in VASP, 5 runs (146 atoms): 1,018 to 1,608 s each on 16 vCPUs (AMD EPYC, Intel Xeon).", "single points in r²SCAN+rVV10, in VASP, 10 runs (143 atoms): 236 to 427 s each on 16 vCPUs (AMD EPYC, Intel Xeon).", "r²SCAN+rVV10 vibrations of the gas in the held film, in VASP, 10 runs (146 atoms): 859 to 1,668 s each on 16 vCPUs (AMD EPYC, Intel Xeon)."]}